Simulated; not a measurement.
{"formula": "HfNi4Al3", "space_group": "R-3m", "property": "electric field gradients and quadrupole couplings", "method": {"name": "r²SCAN", "program": "our DFT code", "known_error": "In our tests on 74 crystals, 83 quadrupole couplings of various elements lay typically 10% from the measured ones, and within 25% four times in five, though small ones can be far off."}, "notes": ["The gradients are for atoms at rest. Vzz is the tensor's principal value of largest size. A coupling is the size of eQVzz/h, for the isotope's tabulated quadrupole moment Q (Stone, IAEA, INDC(NDS)-0833, 2021). A site's number counts its element's sites in the structure's order.", "Spin–orbit coupling is left out, which can move the gradients at and beside Hf. In our tests it moved some heavy elements' by next to nothing, and Bi's in Bi₂Se₃ by over half."], "caution": "Some of these results are doubtful; see the notes after them.", "structure": {"cell": {"a": 4.15, "c": 20.65}, "sites": [["Hf", "3a", 0, 0, 0], ["Ni", "6c", 0, 0, 0.1268], ["Ni", "6c", 0, 0, 0.3811], ["Al", "3b", 0, 0, 0.5], ["Al", "6c", 0, 0, 0.2471]], "relaxed_in": "r²SCAN", "starting_structure": "a guess, made by putting other elements into a known structure and scaling its cell"}, "values": {"sites": {"Hf": {"Vzz_1e21_V_per_m2": -6.66, "asymmetry": 0.0, "isotope": "177Hf", "quadrupole_coupling_size_MHz": 543, "highest_NQR_line_MHz": 116}, "Ni1": {"Vzz_1e21_V_per_m2": 1.68, "asymmetry": 0.0, "isotope": "61Ni", "quadrupole_coupling_size_MHz": 6.6, "highest_NQR_line_MHz": 3.3}, "Ni2": {"Vzz_1e21_V_per_m2": 0.61, "asymmetry": 0.0, "isotope": "61Ni", "quadrupole_coupling_size_MHz": 2.38, "highest_NQR_line_MHz": 1.19}, "Al1": {"Vzz_1e21_V_per_m2": -0.07, "asymmetry": 0.0, "Vzz_axis": "along c (towards a neighbouring Ni)", "isotope": "27Al", "quadrupole_coupling_size_MHz": 0.24, "highest_NQR_line_MHz": 0.072}, "Al2": {"Vzz_1e21_V_per_m2": 0.4, "asymmetry": 0.0, "Vzz_axis": "along c (towards a neighbouring Ni)", "isotope": "27Al", "quadrupole_coupling_size_MHz": 1.42, "highest_NQR_line_MHz": 0.427}}}, "ground_state": {"method": "r²SCAN", "program": "our DFT code", "energy_above_hull_meV_per_atom": 57, "magnetic_order": "none"}, "notes_on_the_results": {"notes": ["By Löwdin's projections, Al1's p orbital along the axis of Vzz holds 0.79 electrons, and the two across it 0.82 each on average; Al2's p orbital along the axis of Vzz holds 0.87 electrons, and the two across it 0.86 each on average. These counts move charge from anions to cations, so they compare only between sites with like neighbours, and to about 0.03 electron. In our tests an imbalance of under 0.2 electron followed the gradient poorly.", "The gradient at Ni1 and Ni2 is less sure than the known error says. In our repeats of gradients over 0.3 × 10²¹ V/m² that passed our other checks, our DFT code's and VASP's sizes differed by over a quarter at 17 of 48 sites of Ni and 12 of 44 of Ir, against 4% of all others.", "At Hf, Ni1 and Ni2, a coarser mesh of k-points may change the gradient by up to a quarter, or by 0.04 × 10²¹ V/m² where it is small.", "The remaining notes are on the crystal's structure and ground state.", "The crystal's relaxation moved far from the starting structure."]}, "run_times": {"this_property": ["Our DFT code, r²SCAN single point with electric field gradients, 2 runs (8 atoms): 15 s (2,048 k-points) and 24 s (4,000 k-points) on 16 vCPUs (Intel Xeon).", "Our DFT code, r²SCAN single point (8 atoms, 864 k-points): 38 s on 4 vCPUs (Intel Xeon).", "Together these used 13 vCPU-minutes."]}}